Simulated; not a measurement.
{"formula": "Ba2CaNpO6", "space_group": "P2_1/c", "property": "magnetic ordering temperature, exchange couplings and magnons", "method": {"name": "r²SCAN+U (U = 1 eV on Np) fit to collinear orders' energies, with a classical Monte Carlo", "program": "The DFT code and UppASD 6.0.2", "known_error": "Our tests had too few crystals with such spins to give its error."}, "notes": ["These values belong to the calculated collinear order, which may well not be the real one, and another order would have others.", "The couplings are from the energies of collinear orders, with the relaxed crystal held. 17 runs were made, in cells of up to 40 atoms. The k-meshes have 16 to 36 points.", "The Curie–Weiss temperature is much rougher than an ordering temperature, and can have the wrong sign where couplings compete.", "With the same couplings, quantum spins S would have mean-field and Curie–Weiss temperatures (S + 1)/S times as large as these classical ones.", "With a U the couplings and magnons may still be too strong. Classical spins order too low, which can hide that in the temperature.", "The remaining notes are on the crystal's structure and ground state.", "The ground state's moments on neptunium are the spins alone, without the orbital moments that spin–orbit coupling brings. The real moments on neptunium, and their order, may be quite different, or they may vanish.", "With spin–orbit coupling a gap in r²SCAN+U is usually too narrow, so it needn't be nearer the real one than the gap without.", "r²SCAN+U can choose the wrong magnetic order, or give one to a crystal that really has none."], "caution": "Some of these results are doubtful; see the notes after them.", "values": {"neel_temperature_K": null}, "structure": {"cell": {"a": 6.148, "b": 6.103, "c": 10.576, "beta": 125.36}, "sites": [["Ba", "4e", 0.2547, 0.0152, 0.75], ["Ca", "2a", 0, 0, 0], ["Np", "2d", 0.5, 0, 0.5], ["O", "4e", 0.1979, 0.0098, 0.2653], ["O", "4e", 0.2812, 0.7168, 0.035], ["O", "4e", 0.3227, 0.2431, 0.0371]], "relaxed_in": "r²SCAN+U (U = 1 eV on Np)", "starting_structure": "a calculated one from the Alexandria database"}, "ground_state": {"method": "r²SCAN+U", "program": "dft", "energy_above_hull_meV_per_atom": 0, "magnetic_order": "antiferromagnetic", "kind_of_order_is_decided_in_this_method": false}, "notes_on_the_results": {"notes": ["Because of the f moments of Np, none of the figures below is given as a value.", "They are fitted to E = −Σ J e·e over pairs of unit vectors, so a positive J favours parallel spins. There are 6 couplings, out to 8.7 Å, which take in those of longer bonds. The fit has no separate term for one bond within that reach, at 8.66 Å, so its coupling is either missing or taken in by others. The fit misses the energies by 0.00 meV per spin, where those energies span 0.48 meV per spin. The spins are Np 1.0 μB, by the orders' net moments. Spin–orbit coupling is left out, and the functional describes the f moments of Np badly, so what follows may be far from the truth.", "The chief couplings in meV, each with the first atom's number of such neighbours and how their spins lie: Np–Np −0.01 (2 at 6.11 Å, parallel), +0.01 (8 at 6.11 Å, half opposed), +0.01 (2 at 6.15 Å, opposed), −0.07 (2 at 8.63 Å, opposed), −0.14 (2 at 8.66 Å, opposed).", "All of one atom's couplings add up to: Np +0.39 meV. In such a sum each counts as positive where it favours this order. In the model, parallel spins lie 0.36 meV per spin above this order, with the structure held.", "Cooled in UppASD, the model ends in another collinear order, 0.04 meV per spin below this order. That gain is 16.2% of the cooled state's energy. In that state the Np–Np pairs at 6.11 Å that are parallel in this order have a mean cosine of −0.33, and the Np–Np pairs at 6.15 Å that are opposed in this order have a mean cosine of +1.00.", "In a classical Monte Carlo (UppASD) the cooled state orders at 1.1 K, against 1.8 K in mean field. That state isn't the collinear order that was calculated. The order's stiffness depends on distant couplings, which stand in for all longer ones, so the Monte Carlo's figure is rough. The Curie–Weiss temperature is −1.3 K for these classical spins.", "The remaining notes are on the crystal's structure and ground state.", "The magnetic order is undecided, since the lowest states are too close to rank with confidence.", "The ground state's band edges weren't searched for again with spin–orbit coupling, so its gap with that may be too wide."]}, "run_times": {"this_property": ["r²SCAN+U single point, 16 runs (spin-polarised): from 19 s (20 atoms, 36 k-points) to 64 s (40 atoms, 18 k-points) on 16 vCPUs, summing to 11 min.", "r²SCAN+U single point (20 atoms, 36 k-points, spin-polarised): 44 s on 4 vCPUs (Intel Xeon).", "UppASD, classical Heisenberg Monte Carlo temperature scan with the model's ground state (4 spins and 32 couplings per cell, supercells of some thousands of spins): 22 s on 16 vCPUs (Intel Xeon).", "Together these used 3.1 vCPU-hours."]}}